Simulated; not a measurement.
{"material": "amorphous SiO₂/largely crystalline HfO₂ with an oxide layer of Sm, at 10.9×10¹⁴ cations/cm²", "family": "thinner and thicker dipole layers between amorphous silica and largely crystalline hafnia", "design": {"dopant": "Sm", "codopant": null, "share": 50, "cations": 12}, "added_cations_1e14_per_cm2": {"Sm": 10.88}, "method": "Learned potentials made this structure. NEP89 quenched the two films, and PET-MAD relaxed them, and then, with every mass set to 25 u, melted the middle of the stack at 5000 K, held it at 3200 K for 4.5 ps, cooled it to 1400 K in 9 ps and then to 100 K, and relaxed it. r²SCAN in our DFT code at 500 eV (PAW, Γ point, dipole correction) then relaxed it for up to 12 steps, towards 0.12 eV/Å. Atoms tagged 0 stayed where the potentials put them, and those tagged 2 moved as one body. The undoped stacks' and crystalline oxides' values were calculated beforehand in our DFT code, with the same PAW files. A threshold shift is the vacuum step of a blank, which is the same stack with a layer of HfO₂, less this stack's. The learned potential is poor for open 4f shells, so it melted Y in place of Sm, and only the DFT relaxation tells the two apart. There Sm is trivalent, with its 4f electrons held in the core, so their levels are left out of the gap. The blank's layer has as many cations as this one. What HSE06 adds to the blank is taken from a blank with eight. No cell was tested for whether bonds still join the silica to the hafnia.", "check_against_measurements": "At this dose the method failed its check. With La, Al and Y, mean shifts from the blank were 0.37 V off, where predicting no shift gives 0.29, though the three came out in the measured order. From the stack with no layer, which wasn't the check's zero, they were 0.20 V off. The measured values were interpolated or scaled from other doses, and the other elements and quantities are unchecked at this one. No measured shift was compared for Sm.", "limits": "There is no silicon channel, gate metal or fixed charge, and the layer was put at the interface by hand. The potentials have no explicit long-range electrostatics. PET-MAD's energies favour large dipoles more than r²SCAN's do, so it probably exaggerates differences between layers. The slab's free faces can set its gap. The melt's height is fixed by an assumed volume for each oxide, which the added thickness mostly repeats.", "note": "This is one small glass. Its step scatters from glass to glass by 0.6 to 1.2 V, depending on the layer, so only the mean of many is a prediction. A state's shares are as our DFT code divides it among the atoms, and another division would give other shares.", "caution": "Some of these results are doubtful; see the notes after them.", "zero_of_the_shifts": "The blank only adds HfO₂ to HfO₂, which should shift nothing, yet its vacuum step lies 0.41 ± 0.05 V from that of the stack with no layer, for an unknown cause. So the zero of these shifts is unsure by about that much, and those from the blank were mostly more negative than the measured ones.", "threshold_shift_of_all_cells_V": {"mean": -0.687, "standard_error": 0.083, "cells": 125, "mean_from_the_stack_with_no_layer": -0.275}, "r2SCAN": {"vacuum_step_hafnia_less_silica_eV": 0.124, "slab_gap_eV": 3.382, "highest_filled_state_shares": {"O": 0.95, "Si": 0.0, "Hf": 0.03, "Sm": 0.02}, "lowest_empty_state_shares": {"O": 0.6, "Si": 0.38, "Hf": 0.0, "Sm": 0.01}, "threshold_shift_V": -2.169, "largest_force_left_eV_per_angstrom": 0.895, "dopants": {"Sm": {"effective_coordination_number": 5.73, "oxygen_bond_angstrom": 2.346, "share_of_its_oxygens_on_Si": 0.38, "share_of_its_oxygens_on_Hf": 0.62}}, "Si_O_Si_bridges": 40, "oxygens_on_one_Si": 15, "O_O_bonds": 0}, "structure_from_the_learned_potentials": {"cell_angstrom": [10.5, 10.5, 31.0], "elements": "O O O O Si O O Si O O O Si O O Si O O Si O O O O O O O O O O Si O Si O Si O O Si O Si O O O O Si O Si O O Si O O Si Si Si O O Si O O O O O Si Si O Si Si O Si Si Si O O O O O O O O O O Hf Hf Hf Hf Hf O Hf O O Hf Hf O O O O O O O O Hf O O O Hf Hf O Hf O O Hf Hf O Hf O O Hf O O O O O O Hf O O Hf Hf Hf O O Hf Hf Hf O Hf O O O O O O O O O O O Sm Sm Sm Sm O O O O Sm O Sm Sm Sm Sm Sm O O O O Sm O O O O O O O Sm", "tags": "010000101011000010001100101101100111011101101010101010001111111000110110212121212221211122121222221122121221111222212111122112112111222211111221111111111111111111111111111111", "positions_angstrom": [[1.927, 1.31, 7.784], [7.581, 7.09, 13.125], [3.949, 4.829, 6.012], [0.362, 1.265, 5.663], [1.901, 1.433, 6.151], [4.692, 8.739, 5.528], [5.406, 6.83, 11.635], [2.369, 4.428, 6.142], [9.645, 1.59, 11.332], [0.579, 6.617, 7.586], [0.15, 6.201, 11.984], [3.03, 7.052, 15.233], [9.398, 4.539, 7.363], [5.057, 4.369, 8.213], [8.849, 8.543, 6.208], [2.846, 0.21, 5.636], [1.3, 8.499, 12.51], [0.757, 1.27, 8.9], [10.086, 7.746, 5.487], [2.122, 8.178, 6.007], [9.711, 9.823, 12.357], [8.542, 4.32, 11.594], [7.41, 8.107, 5.575], [7.438, 3.297, 8.589], [5.731, 3.33, 10.71], [5.612, 6.641, 6.822], [4.681, 7.839, 9.48], [2.59, 7.05, 10.935], [5.364, 5.053, 6.782], [0.539, 3.756, 12.064], [5.493, 10.132, 11.357], [6.166, 9.104, 7.646], [8.04, 3.655, 7.112], [5.408, 0.922, 12.251], [10.444, 5.047, 9.689], [8.985, 8.23, 9.461], [9.86, 1.13, 8.095], [9.799, 0.007, 10.897], [6.701, 9.137, 11.695], [1.036, 2.528, 9.865], [2.357, 2.89, 5.589], [8.718, 9.786, 9.926], [6.961, 7.51, 11.729], [6.804, 4.389, 6.301], [0.722, 2.271, 11.465], [1.598, 4.3, 7.598], [6.708, 9.696, 15.317], [5.981, 8.136, 6.339], [8.931, 10.485, 16.289], [1.528, 5.65, 5.388], [7.591, 0.578, 15.594], [9.491, 1.085, 6.508], [6.052, 3.683, 9.265], [8.904, 10.156, 6.056], [3.611, 9.394, 7.834], [0.962, 7.053, 6.069], [3.635, 8.379, 14.539], [0.015, 7.907, 10.076], [7.891, 7.313, 10.315], [0.685, 0.025, 9.984], [2.938, 5.619, 14.475], [0.19, 9.241, 13.504], [4.127, 7.609, 10.982], [8.875, 8.168, 7.782], [4.966, 9.235, 8.725], [0.256, 5.11, 8.101], [4.111, 9.157, 11.634], [10.023, 4.824, 11.295], [3.306, 9.262, 6.235], [1.001, 7.403, 11.306], [5.346, 10.425, 9.746], [8.444, 2.309, 6.288], [2.511, 6.618, 25.55], [2.435, 0.715, 21.937], [2.507, 1.369, 25.553], [0.435, 6.273, 19.692], [6.009, 9.058, 25.609], [3.469, 8.577, 19.262], [4.256, 1.408, 23.599], [3.933, 6.838, 16.614], [9.51, 5.247, 24.079], [4.259, 2.662, 25.183], [0.76, 7.91, 25.181], [7.732, 3.91, 20.483], [7.758, 7.911, 25.18], [5.414, 7.072, 20.708], [0.463, 1.64, 21.502], [9.005, 2.452, 21.184], [7.758, 1.411, 23.598], [0.759, 2.66, 25.182], [2.369, 10.33, 18.805], [2.51, 9.059, 25.612], [1.087, 1.329, 19.636], [0.761, 4.132, 23.793], [0.755, 1.41, 23.597], [2.509, 3.81, 25.61], [9.508, 6.615, 25.551], [7.756, 6.661, 23.596], [0.925, 3.629, 20.906], [2.25, 1.333, 16.098], [6.007, 6.617, 25.551], [9.509, 3.806, 25.604], [6.32, 5.022, 21.85], [2.511, 10.497, 24.084], [9.486, 5.593, 18.123], [6.009, 1.368, 25.553], [6.009, 5.247, 24.08], [5.966, 4.507, 19.23], [9.264, 5.331, 21.962], [7.356, 6.939, 21.348], [4.48, 5.205, 20.841], [7.759, 9.384, 23.793], [6.009, 10.497, 24.083], [9.51, 9.055, 25.604], [6.01, 3.809, 25.608], [7.792, 0.657, 21.227], [4.257, 6.658, 23.594], [9.349, 7.255, 17.036], [8.116, 6.003, 19.761], [5.116, 3.85, 16.616], [6.461, 2.263, 20.504], [4.259, 4.132, 23.793], [4.259, 7.909, 25.181], [8.176, 0.446, 19.352], [7.279, 8.834, 20.808], [7.759, 2.662, 25.181], [5.461, 8.979, 19.621], [4.281, 1.454, 21.519], [4.259, 9.382, 23.794], [2.692, 5.488, 21.877], [0.691, 5.516, 21.451], [5.414, 5.716, 17.678], [9.511, 10.497, 24.081], [0.763, 9.383, 23.794], [2.509, 5.247, 24.08], [7.758, 4.133, 23.792], [5.88, 0.2, 21.97], [3.533, 5.429, 19.026], [3.848, 3.2, 20.58], [9.648, 0.116, 21.955], [0.966, 4.942, 17.655], [9.509, 1.365, 25.554], [0.758, 6.658, 23.596], [4.189, 0.412, 19.855], [1.55, 7.218, 15.964], [0.983, 8.914, 18.561], [7.908, 7.593, 15.22], [7.269, 3.764, 15.665], [9.265, 1.522, 18.016], [4.889, 9.046, 16.475], [5.851, 7.698, 18.105], [5.67, 10.283, 18.035], [6.072, 3.751, 13.845], [9.864, 8.311, 14.501], [0.193, 9.131, 16.522], [1.781, 1.382, 12.243], [0.801, 5.01, 15.46], [3.064, 10.413, 13.228], [7.139, 2.634, 12.402], [5.464, 1.942, 18.388], [2.145, 3.477, 19.043], [7.159, 1.744, 16.783], [0.681, 0.8, 17.18], [3.178, 1.92, 17.82], [3.746, 1.312, 14.726], [4.058, 3.635, 14.675], [7.792, 1.614, 14.344], [6.814, 5.913, 16.25], [1.125, 10.2, 14.467], [8.722, 3.681, 18.69], [9.282, 4.597, 16.127], [2.896, 9.946, 16.859], [1.928, 3.2, 15.483], [2.121, 7.041, 18.33]]}, "structure_after_r2SCAN": {"cell_angstrom": [10.5, 10.5, 31.0], "elements": "O O O O Si O O Si O O O Si O O Si O O Si O O O O O O O O O O Si O Si O Si O O Si O Si O O O O Si O Si O O Si O O Si Si Si O O Si O O O O O Si Si O Si Si O Si Si Si O O O O O O O O O O Hf Hf Hf Hf Hf O Hf O O Hf Hf O O O O O O O O Hf O O O Hf Hf O Hf O O Hf Hf O Hf O O Hf O O O O O O Hf O O Hf Hf Hf O O Hf Hf Hf O Hf O O O O O O O O O O O Sm Sm Sm Sm O O O O Sm O Sm Sm Sm Sm Sm O O O O Sm O O O O O O O Sm", "tags": "010000101011000010001100101101100111011101101010101010001111111000110110212121212221211122121222221122121221111222212111122112112111222211111221111111111111111111111111111111", "positions_angstrom": [[1.927, 1.31, 7.784], [7.51, 7.2, 13.197], [3.949, 4.829, 6.012], [0.362, 1.265, 5.663], [1.901, 1.433, 6.151], [4.692, 8.739, 5.528], [5.36, 6.896, 11.666], [2.369, 4.428, 6.142], [9.514, 1.643, 11.242], [0.579, 6.617, 7.586], [0.098, 6.3, 11.943], [3.075, 7.365, 14.996], [9.398, 4.539, 7.363], [5.057, 4.369, 8.213], [8.849, 8.543, 6.208], [2.846, 0.21, 5.636], [1.256, 8.592, 12.354], [0.757, 1.27, 8.9], [10.086, 7.746, 5.487], [2.122, 8.178, 6.007], [9.574, 9.82, 12.246], [8.389, 4.546, 11.425], [7.41, 8.107, 5.575], [7.438, 3.297, 8.589], [5.644, 3.26, 10.661], [5.612, 6.641, 6.822], [4.696, 7.833, 9.463], [2.56, 7.075, 10.847], [5.364, 5.053, 6.782], [0.316, 3.848, 12.018], [5.445, 10.16, 11.328], [6.166, 9.104, 7.646], [8.04, 3.655, 7.112], [5.312, 0.95, 12.22], [10.432, 5.13, 9.668], [8.937, 8.258, 9.455], [9.86, 1.13, 8.095], [9.708, 0.057, 10.83], [6.659, 9.193, 11.697], [0.894, 2.611, 9.776], [2.357, 2.89, 5.589], [8.666, 9.836, 9.824], [6.92, 7.573, 11.782], [6.804, 4.389, 6.301], [0.547, 2.403, 11.371], [1.598, 4.3, 7.598], [6.469, 10.041, 15.121], [5.981, 8.136, 6.339], [8.608, 10.405, 16.343], [1.528, 5.65, 5.388], [7.474, 0.778, 15.548], [9.491, 1.085, 6.508], [6.035, 3.657, 9.252], [8.904, 10.156, 6.056], [3.611, 9.394, 7.834], [0.962, 7.053, 6.069], [3.515, 8.759, 14.318], [-0.018, 7.945, 9.994], [7.857, 7.379, 10.353], [0.652, 0.066, 10.002], [2.839, 6.082, 14.053], [0.143, 9.295, 13.344], [4.093, 7.652, 10.962], [8.875, 8.168, 7.782], [4.966, 9.235, 8.725], [0.256, 5.11, 8.101], [4.055, 9.213, 11.541], [9.904, 4.97, 11.235], [3.306, 9.262, 6.235], [0.981, 7.458, 11.216], [5.361, 10.446, 9.709], [8.444, 2.309, 6.288], [2.212, 7.076, 25.439], [2.171, 1.161, 21.782], [2.208, 1.826, 25.442], [0.142, 6.598, 19.643], [5.71, 9.516, 25.498], [3.401, 9.034, 18.96], [3.957, 1.866, 23.488], [4.192, 7.056, 16.178], [9.211, 5.704, 23.968], [3.96, 3.119, 25.072], [0.461, 8.368, 25.07], [7.471, 4.336, 20.376], [7.459, 8.369, 25.069], [5.219, 7.533, 20.464], [0.267, 1.989, 21.355], [8.776, 2.717, 20.717], [7.459, 1.868, 23.487], [0.46, 3.118, 25.07], [2.362, 10.792, 18.702], [2.211, 9.516, 25.501], [0.798, 1.696, 19.431], [0.462, 4.59, 23.682], [0.456, 1.867, 23.486], [2.211, 4.267, 25.499], [9.209, 7.073, 25.44], [7.458, 7.118, 23.485], [0.647, 3.973, 20.864], [2.062, 1.94, 16.026], [5.708, 7.075, 25.44], [9.21, 4.264, 25.493], [6.026, 5.517, 21.766], [2.213, 10.954, 23.973], [9.127, 5.958, 17.863], [5.71, 1.826, 25.442], [5.71, 5.705, 23.969], [5.716, 4.858, 19.226], [8.922, 5.703, 21.83], [7.126, 7.329, 21.235], [4.204, 5.692, 20.746], [7.46, 9.841, 23.682], [5.71, 10.955, 23.972], [9.211, 9.513, 25.493], [5.711, 4.266, 25.496], [7.446, 1.052, 21.198], [3.958, 7.116, 23.483], [9.501, 7.681, 17.005], [7.838, 6.363, 19.618], [5.128, 4.336, 16.556], [6.136, 2.789, 20.762], [3.96, 4.589, 23.682], [3.96, 8.367, 25.07], [7.213, 0.869, 19.246], [7.137, 9.232, 20.75], [7.461, 3.119, 25.07], [5.423, 9.484, 19.423], [4.083, 1.97, 21.444], [3.96, 9.839, 23.683], [2.389, 5.96, 21.738], [0.387, 5.861, 21.38], [5.412, 6.172, 17.678], [9.212, 10.954, 23.97], [0.464, 9.841, 23.683], [2.211, 5.704, 23.969], [7.46, 4.591, 23.681], [5.589, 0.569, 21.911], [3.364, 5.93, 18.879], [3.557, 3.699, 20.521], [9.355, 0.548, 21.833], [0.654, 5.378, 17.512], [9.211, 1.822, 25.442], [0.459, 7.115, 23.485], [4.064, 0.875, 19.836], [1.705, 7.59, 15.908], [0.802, 9.555, 18.534], [7.873, 7.998, 15.333], [7.286, 4.002, 15.665], [9.034, 1.74, 18.224], [4.616, 9.464, 16.298], [5.833, 8.226, 17.91], [5.202, 10.794, 17.819], [6.125, 3.966, 13.759], [9.926, 8.316, 14.39], [0.24, 9.645, 16.323], [1.668, 1.604, 12.113], [0.627, 5.619, 15.171], [3.054, 10.754, 13.13], [7.178, 2.708, 12.36], [5.411, 2.419, 18.38], [1.857, 3.956, 18.888], [7.063, 1.946, 16.678], [0.23, 1.573, 16.663], [2.97, 2.306, 17.782], [3.555, 1.807, 14.641], [4.032, 4.129, 14.55], [7.877, 1.746, 14.307], [7.114, 6.195, 16.711], [0.964, 10.396, 14.19], [8.294, 3.96, 18.445], [9.157, 5.102, 15.855], [2.491, 10.451, 16.671], [1.926, 3.85, 15.513], [1.749, 7.463, 18.279]]}, "notes_on_the_results": {"known_limit": "Where our DFT code holds a lanthanide's 4f shell in the core, it uses pslibrary's PAW files with an added f projector. That projector was set by agreement with VASP, so a repeat in VASP isn't wholly independent. "}, "run_times": ["melt and quench of 2 cells with the learned potential PET-MAD, 64 runs (174 atoms): 2,109 to 6,602 s each on 4 vCPUs (AMD EPYC, Intel Xeon).", "r²SCAN relaxation in our DFT code, 126 runs (174 atoms): 210 to 1,578 s each on 16 vCPUs (AMD EPYC, Intel Xeon).", "HSE06 single point in our DFT code, 4 runs (174 atoms): 785 to 1,140 s each on 16 vCPUs (AMD EPYC, Intel Xeon)."]}